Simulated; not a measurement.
{"formula": "CsSrF3", "space_group": "R-3c", "property": "spin–orbit splittings at the band edges", "method": {"name": "r²SCAN with spin–orbit coupling", "program": "dft", "known_error": "In our tests on 11 semiconductors with no atom heavier than tellurium, r²SCAN's split-off energies were typically 5% under the measured ones (in Carrier and Wei, arXiv:cond-mat/0403409), while its gaps are usually too narrow, and its spin splittings have had only one test against measurement (Sakano et al., arXiv:1205.3005)."}, "notes": ["The bands, and so the gap, were made self-consistent with spin–orbit coupling, with no atom moved.", "The crystal has an inversion, which with time reversal keeps every level twofold, so no band's spins are split.", "The remaining notes are on the crystal's structure and ground state.", "The gap of a halide in r²SCAN is typically 25 to 35% too narrow, by our tests."], "caution": "Some of these results are doubtful; see the notes after them.", "values": {"r²SCAN_gap_without_the_coupling_eV": 7.27, "r²SCAN_gap_with_the_coupling_eV": 7.24, "valence_top_at": "Γ", "conduction_bottom_at": "Γ", "valence_spin_splitting_meV": 0, "valence_spin_splitting_coefficient_α_eV_Å": 0, "conduction_spin_splitting_meV": 0, "conduction_spin_splitting_coefficient_α_eV_Å": 0}, "structure": {"cell": {"a": 6.746, "c": 16.328}, "sites": [["Cs", "6a", 0, 0, 0.25], ["Sr", "6b", 0, 0, 0], ["F", "18e", 0.4559, 0, 0.25]], "relaxed_in": "r²SCAN", "starting_structure": "a calculated one from the Open Quantum Materials Database"}, "ground_state": {"method": "r²SCAN", "program": "dft", "energy_above_hull_meV_per_atom": 15, "magnetic_order": "none"}, "notes_on_the_results": {"notes": ["Without the coupling, the valence edge at Γ has three levels within 12 meV. With it, the second pair of levels there lies 5.1 meV lower than the first, and the third 64 meV lower. The closest fit to one threefold level has a split-off energy of 61 meV. That doesn't count as a value, since without the coupling another level lies only 31 meV beyond them, and may be among those pairs.", "Without the coupling, the conduction edge isn't a threefold level that lies clear of the other bands, so it gets no split-off energy."]}, "run_times": {"this_property": ["r²SCAN+SOC single point with band energies (10 atoms, 50 k-points, with a search for the band edges over many further k-points): 9 s on 16 vCPUs (Intel Xeon)."]}}